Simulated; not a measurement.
{"formula": "Ba2Ag3AuGa4", "space_group": "P-4m2", "property": "relaxed structure and formation energy", "method": {"name": "r²SCAN", "program": "dft", "known_error": "On alloys and other crystals with few anions or none in our tests, it missed measured formation enthalpies by 0.05 eV per atom and volumes by 1.5% on average. Its competing phases and elements may have used any of our builds. Put on one zero, their energies agreed within 0.13 meV per atom in nine of ten, but about one magnetic run in fifty ended in another state."}, "notes": ["A learned potential took the relaxation's first steps, and DFT finished it. No distortion of lower symmetry was looked for, except any that an order of spins or orbitals brings, so the crystal may be unstable against one.", "The values with spin–orbit coupling rest on a further run, with no atom moved. All the others leave it out.", "The hull is built from a list of measured and predicted phases of these elements, in the same method. Most of those were relaxed by a learned potential and then loosely by DFT, which in a few left the potential's cell as it was.", "In our tests the cohesive energies of 22 transition metals missed by 0.4 eV per atom on average, and a compound carries its elements' errors in proportion.", "The states at the Fermi level are averaged over about 0.1 eV.", "A label such as Ag1 counts that element's sites, in the structure's order.", "The formation energy is relative to bcc Ba, fcc Ag, fcc Au and α-Ga.", "Our list of phases has no other structure of this formula, so none was compared."], "values": {"formation_energy_eV_per_atom": -0.371, "energy_above_hull_meV_per_atom": 67, "cohesive_energy_eV_per_atom": 3.12, "band_gap_eV": 0.0, "states_at_fermi_level_per_eV_per_atom": 0.57, "unenhanced_sommerfeld_coefficient_mJ_per_K2_per_mol_of_atoms": 1.35, "density_g_per_cm3": 7.63, "volume_Å3_per_atom": 23.36, "magnetic_order": "none", "formation_energy_with_spin_orbit_eV_per_atom": -0.376, "band_gap_with_spin_orbit_eV": 0.0, "states_at_fermi_level_with_spin_orbit_per_eV_per_atom": 0.57, "dimensions_of_bonding": 3, "is_polar": false, "nearest_neighbours_Å": {"Ag–Ga": 2.65, "Au–Ga": 2.65, "Ba–Ag": 3.54}, "neighbours": {"Ba": "6 Ag (4 at 3.54 and 2 at 3.57 Å), 8 Ga (4 at 3.55 and 4 at 3.60 Å) and 2 Au at 3.57 Å", "Ag1": "4 Ga at 2.65 Å, 4 Au at 3.29 Å and 4 Ba at 3.57 Å", "Ag2": "5 Ga (4 at 2.71 and 1 at 2.74 Å) and 4 Ba at 3.54 Å", "Au": "4 Ga at 2.65 Å, 4 Ag at 3.29 Å and 4 Ba at 3.57 Å", "Ga1 and Ga2": "4 Ag at 2.71 Å, 4 Ga at 3.29 Å and 4 Ba at 3.55 Å", "Ga3": "3 Ag (2 at 2.65 and 1 at 2.74 Å), 2 Au at 2.65 Å and 4 Ba at 3.60 Å"}, "lowest_mixture_of_other_formulas": [{"formula": "BaAgGa3", "space_group": "Cmcm", "share_of_atoms": 0.417, "formation_energy_eV_per_atom": -0.433, "structure_is_by_analogy": true}, {"formula": "BaAg13", "space_group": "Fm-3c", "share_of_atoms": 0.233, "formation_energy_eV_per_atom": -0.075, "structure_is_by_analogy": true}, {"formula": "BaAuGa", "space_group": "P2_13", "share_of_atoms": 0.225, "formation_energy_eV_per_atom": -0.738, "structure_is_from": "OQMD"}, {"formula": "BaAuGa3", "space_group": "Cmcm", "share_of_atoms": 0.125, "formation_energy_eV_per_atom": -0.594, "structure_is_by_analogy": true}], "energy_above_that_mixture_meV_per_atom": 67}, "structure": {"cell": {"a": 4.659, "c": 10.762}, "sites": [["Ba", "2g", 0, 0.5, 0.2516], ["Ag", "1a", 0, 0, 0], ["Ag", "2g", 0, 0.5, 0.6282], ["Au", "1b", 0.5, 0.5, 0], ["Ga", "1c", 0.5, 0.5, 0.5], ["Ga", "1d", 0, 0, 0.5], ["Ga", "2g", 0, 0.5, 0.8829]], "relaxed_in": "r²SCAN", "before_relaxation": {"source": "a calculated one from the Alexandria database", "space_group": "P-4m2", "cell": {"a": 4.688, "c": 10.936}, "sites": [["Ba", "2g", 0, 0.5, 0.251], ["Ag", "1a", 0, 0, 0], ["Ag", "2g", 0, 0.5, 0.6298], ["Au", "1b", 0.5, 0.5, 0], ["Ga", "1c", 0.5, 0.5, 0.5], ["Ga", "1d", 0, 0, 0.5], ["Ga", "2g", 0, 0.5, 0.8804]]}}, "notes_on_the_results": {"notes": ["No lower state came from starting with parallel or opposed spins."]}, "run_times": {"relaxation_and_ground_state": ["The learned potential PET-MAD, first guess at the structure, which DFT may not use (10 atoms): 12 s on 4 vCPUs (AMD EPYC).", "r²SCAN single point, 11 runs: from 12 s (10 atoms, 128 k-points, light settings) to 54 s (20 atoms, 64 k-points, spin-polarised, light settings) on 4 vCPUs (AMD EPYC), summing to 4.6 min.", "r²SCAN single point (20 atoms, 64 k-points, spin-polarised, light settings): 30 s on 16 vCPUs (AMD EPYC).", "r²SCAN relaxation, 2 runs (10 atoms): 17 s (192 k-points, 7 steps) and 18 s (384 k-points, 5 steps) on 16 vCPUs (AMD EPYC).", "r²SCAN single point with band energies (10 atoms, 196 k-points, bands at 111 k-points): 16 s on 16 vCPUs (AMD EPYC).", "r²SCAN single point with density of states (10 atoms, 147 k-points, 1,176-point k-mesh for the density of states): 16 s on 16 vCPUs (AMD EPYC).", "r²SCAN+SOC single point with density of states (10 atoms, 147 k-points, 1,176-point k-mesh for the density of states): 57 s on 16 vCPUs (AMD EPYC).", "Together these used 60 vCPU-minutes."]}}